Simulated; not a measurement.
{"formula": "LaCuOS", "space_group": "P4/nmm", "property": "point defect", "of": {"defect": "S vacancy"}, "method": {"name": "r²SCAN supercell at one k-point, searched from several starting structures in PBEsol, corrected for its size, and set against HSE06's band edges", "program": "VASP 6.6.1, with our DFT code for the band edges and the permittivity, and pydefect 0.10.1 for the correction", "known_error": "Seven anion vacancies' levels were 0.6 eV from measured ones on average; formation energies were 0.5 eV off for Schottky and Frenkel pairs, nearly all in halides, and a like calculation of neutral oxygen vacancies was 0.8 eV off."}, "notes": ["Charges from +2 to −2 were calculated, in a supercell of 64 atoms whose images lie 11.3 Å apart. There, at one mean-value k-point, away from Γ, VASP relaxed twelve defect structures with PBEsol, and then, with r²SCAN, the best at each charge that the defect held. A relaxation stops, often at its first step in the second functional, once it is predicted to gain under 4 meV more in the first or 8 meV in the second, and that gain is counted. One that runs out of steps may have up to 50 meV left. The size correction (after Kumagai and Oba) uses a static permittivity of 17 to 23 by axis.", "O₂ is taken as no richer than at 1000 K and 1 bar, and all else is at 0 K.", "The remaining notes are on the crystal's structure and ground state.", "r²SCAN puts Cu's and Ag's filled d levels too high, so such a compound's gap is typically 0.6 to 1.1 eV too narrow, and can close."], "caution": "Some of these results are doubtful; see the notes after them.", "values": {"host_band_gap_eV": 2.89, "stable_charges": [2, 0, -2], "further_charges_may_be_stable": true, "transition_levels": [{"charges": "+2/0", "above_valence_band_eV": 0.68, "below_conduction_band_eV": 2.21}, {"charges": "0/-2", "above_valence_band_eV": 2.52, "below_conduction_band_eV": 0.37}], "formation_energy_with_fermi_level_at_valence_band_top_eV": {"+2": 0.85, "0": 2.22, "-1": 4.78, "-2": 7.26}, "formation_energy_with_fermi_level_in_mid_gap_eV": 2.22, "growth_for_these_energies": {"favours_the_defect": "most", "chemical_potentials_from_elements_at_0_K_eV": {"S": -0.84}, "in_equilibrium_with": ["elemental Cu", "solid La₂O₂S from the Materials Project"]}, "opposite_growth": {"chemical_potentials_from_elements_at_0_K_eV": {"S": -0.3}, "in_equilibrium_with": ["solid La₂O₂S from the Materials Project", "solid CuS from the Materials Project"], "adds_to_formation_energy_eV": 0.54}, "capture_of_a_carrier": {"charge_before": -2, "captures": "hole", "zero_phonon_line_eV": 2.48, "relaxation_energy_eV": 0.46, "mean_phonon_energy_meV": 22, "huang_rhys_factor": 20.7, "classical_barrier_to_nonradiative_capture_eV": 2.21, "emission_peak_if_radiative_eV": 2.02, "emission_width_at_300_K_eV": 0.37}}, "structure": {"origin_choice": 2, "cell": {"a": 3.98, "c": 8.536}, "sites": [["La", "2c", 0.25, 0.25, 0.3515], ["Cu", "2a", 0.75, 0.25, 0], ["O", "2b", 0.75, 0.25, 0.5], ["S", "2c", 0.25, 0.25, 0.8419]], "relaxed_in": "r²SCAN", "starting_structure": "a measured one from the Crystallography Open Database"}, "ground_state": {"method": "r²SCAN", "program": "our DFT code", "energy_above_hull_meV_per_atom": 0, "magnetic_order": "none"}, "notes_on_the_results": {"notes": ["Aligned by the mean electrostatic potential, HSE06's valence-band top lies 0.67 eV below r²SCAN's, and its conduction-band bottom 0.27 eV above r²SCAN's, whose gap is 1.96 eV with the supercell's settings. Unless it is said below, a deep level stays put while those edges move, so its depth changes by that edge's shift.", "The level (+2/0) takes more than one electron at once (negative U), and there the charge +1 lies 0.84 eV higher. The level (0/−2) takes more than one electron at once, but there the charge −1 lies 0.04 eV higher, so near that a negative U isn't shown.", "At a charge of +2, its 4 nearest Cu (at first 2.40 Å away) move about 0.5 Å outwards. At a charge of 0, its 4 nearest Cu (at first 2.40 Å away) move by up to 0.5 Å inwards. At a charge of −2, one Cu atom nearby moves 1.2 Å towards the site, and then has 3 Cu at 2.34 to 2.41 Å, 1 S at 2.64 Å and 2 La at 3.12 Å, while one other Cu atom moves 1.1 Å towards the site.", "At a charge of −2 the defect can capture a hole from the valence-band top, which frees 2.48 eV. The atoms then move, by 3.4 amu^½ Å in mass-weighted distance, and give 0.46 eV to phonons, so the emission peaks at 2.02 eV. Of that relaxation, 0.20 eV is the correction for the cell's size, mostly for the ions' polarisation beyond it. The motion and its forces are only those within the cell. By the forces that set off that motion, the phonons' mean energy is 22 meV, and so the Huang–Rhys factor is 21. That makes the band 0.24 eV wide at half its height in the cold, and 0.37 eV at 300 K. The two states' parabolas cross 2.2 eV up, which is the classical barrier to capture without light. Any error in HSE06's gap passes into these energies. This capture is at the level (−1/−2), 2.48 eV above the valence-band top and 0.41 eV below the conduction-band bottom. That isn't among the levels above, since the state at a charge of −1 misses being stable by 0.04 eV where it comes nearest. In that state, with one unpaired electron and 47% of the atoms' spin on four Cu, its 4 nearest Cu (at first 2.40 Å away) move by up to 0.9 Å inwards. Stiff modes rule the phonons' mean energy, so the Huang–Rhys factor is a lower bound. In our tests in GaN, this method's emission peaks were 0.15 to 0.9 eV too low.", "Much of the conduction-band bottom lies on La, whose 4f levels r²SCAN misplaces, so the defect's levels are less sure than usual.", "These numbers aren't settled, and are only for information. With the Fermi level at the valence-band top, the formation energy came out at 2.38 eV at a charge of +1.", "Only the nearest neighbours are listed, so longer bonds may be left out. HSE06 often makes so wide a gap too narrow, by a few tenths of an eV or, in the widest, by over 2 eV, so levels may lie further from one edge or both than is given, and one just inside the true gap may be missed. The edges' error also passes into the formation energies of charged states, and of those with a shallow or localised carrier."]}, "run_times": {"this_property": ["Our DFT code, r²SCAN single point (8 atoms, 64 k-points): 6 s on 4 vCPUs (AMD EPYC).", "Our DFT code, HSE06 single point (8 atoms, 64 k-points): 16 s on 16 vCPUs (AMD EPYC).", "Our DFT code, r²SCAN single point with band energies (8 atoms, 128 k-points, bands at 4 k-points): 6 s on 4 vCPUs (AMD EPYC).", "Our DFT code, r²SCAN DFPT Γ-point phonons, permittivity and Born charges with their ground state (8 atoms, 100 k-points, further k-points of its own for the field's response): 33 s on 16 vCPUs (AMD EPYC).", "pydefect, finite-size charge corrections, 15 runs: 2 to 3 s each on 4 vCPUs, summing to 33 s.", "Its runs, timed or not, include those on the perfect crystal, and any on an element, but not those behind its hull of competing phases."]}}